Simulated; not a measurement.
{"formula": "C8H7KS2", "space_group": "P2_1/c", "property": "refractive index and optical absorption", "method": {"name": "r²SCAN+rVV10 by independent particles, moved to HSE06's gap, without excitons, local fields, phonons or spin–orbit coupling", "program": "dft", "known_error": "In our tests on 54 crystals with direct gaps over 1.2 eV, it missed the refractive index measured below the gap by 3% on average, while Abbe numbers were about a quarter too high, and absorption near the edge was often only half the measured."}, "notes": ["Local fields would lower the index and the absorption most for light polarised perpendicular to its layers. In our tests on four layered semiconductors, that index less the one within the layers was 0.2 to 0.6 too high, so a large birefringence may be half the real one, and a small one many times too small or of the wrong sign.", "The onsets share the error of HSE06's gap. In our tests on 150 semiconductors to which it gave 1 to 4 eV, HSE06 missed the measured gap by 0.3 eV on average, and was up to about 1 eV too narrow in ionic ones.", "The remaining notes are on the crystal's structure and ground state.", "The gap in r²SCAN+rVV10 is typically 20 to 30% too narrow, by our tests."], "values": {"refractive_index_at_long_wavelengths": 1.89, "electronic_permittivity": 3.58, "refractive_index_at_589_nm": 2.0, "refractive_index_at_589_nm_by_polarisation": {"at 38° from c": 1.83, "along b": 2.0, "at 45° from a": 2.16}, "birefringence_at_long_wavelengths": 0.253, "birefringence_at_589_nm": 0.325, "abbe_number": 8.8, "onset_of_direct_absorption_at_1_per_μm_eV": 2.82, "onset_above_band_gap_eV": 0.08, "onset_of_direct_absorption_at_10_per_μm_eV": 3.44, "direct_absorption_at_589_nm_per_μm": 0, "efficiency_of_an_ideal_solar_cell_0.5_μm_thick_by_direct_absorption_percent": 6.3}, "structure": {"cell": {"a": 11.202, "b": 6.47, "c": 12.502, "beta": 97.04}, "sites": [["K", "4e", 0.0411, 0.1868, 0.3978], ["C", "4e", 0.1712, 0.6809, 0.4263], ["C", "4e", 0.2244, 0.0747, 0.7883], ["C", "4e", 0.2476, 0.513, 0.3913], ["C", "4e", 0.2883, 0.2446, 0.7591], ["C", "4e", 0.3421, 0.0711, 0.962], ["C", "4e", 0.3789, 0.1666, 0.3314], ["C", "4e", 0.4057, 0.2411, 0.9326], ["C", "4e", 0.4455, -0.0208, 0.302], ["H", "4e", 0.1548, 0.491, 0.2308], ["H", "4e", 0.268, 0.1916, 0.1786], ["H", "4e", 0.3633, 0.0016, 0.0409], ["H", "4e", 0.4064, 0.6604, 0.8332], ["H", "4e", 0.4414, -0.039, 0.215], ["H", "4e", 0.478, 0.1957, 0.4888], ["H", "4e", 0.4602, 0.4863, 0.1635], ["S", "4e", 0.0252, 0.6937, 0.3665], ["S", "4e", 0.2276, 0.6565, 0.0251]], "relaxed_in": "r²SCAN+rVV10", "starting_structure": "a measured one from the Crystallography Open Database"}, "ground_state": {"method": "r²SCAN+rVV10", "program": "dft", "energy_above_hull_meV_per_atom": 136, "magnetic_order": "none"}, "notes_on_the_results": {"notes": ["Every transition is moved up by 0.80 eV, which makes the least direct gap 2.77 eV, as in HSE06. The band gap in HSE06 is 2.74 eV, and without phonons nothing is absorbed between the two.", "The transition across r²SCAN+rVV10's least direct gap, at Γ, is forbidden or nearly so: its Kane energy 2|p|²/m is under 0.01 eV. The first transition at that point whose mean Kane energy is 1 eV or more lies 0.95 eV higher.", "The polarisations' onsets lie close together: their spread, from where one reaches 1 per μm to where all do, is 0.06 eV.", "Up to 10 eV, the mean ε₂, smoothed by 0.1 eV, has 6 peaks, of which the lowest in energy and the most prominent are 0.50 at 3.0 eV, 3.8 at 3.7 eV, 4.3 at 4.2 eV and 3.6 at 6.3 eV.", "Sunlight (AM1.5G) offers 3.6 mA/cm² above the band gap of 2.74 eV, of which a film 500 nm thick on a mirror, with no reflection at its front, absorbs 2.8. With only the radiative loss of a perfect absorber with that gap, a film's efficiency would be 6.3%.", "The remaining notes are on the crystal's structure and ground state.", "Its volume ends 7% smaller than in the measured structure from which it began. The calculation leaves out thermal and zero-point expansion."]}, "run_times": {"this_property": ["HSE06 single point with band energies (72 atoms, 12 k-points, bands at 7 k-points): 46 s on 32 vCPUs (AMD EPYC).", "r²SCAN+rVV10 single point with independent-particle optics (72 atoms, 24 k-points, 12-point k-mesh for the optics, 319 bands, k·p interpolation between the k-points): 69 s on 16 vCPUs (AMD EPYC).", "r²SCAN+rVV10 single point with independent-particle optics (72 atoms, 24 k-points, 1 k-point for the optics, 98 empty bands): 44 s on 16 vCPUs (AMD EPYC).", "Together these used 55 vCPU-minutes."]}}